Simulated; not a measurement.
{"material": "amorphous Al₆₈Mg₃₂ oxynitride with 17% N", "nominal_atomic_percent": {"Al": 30.42, "Mg": 14.32, "N": 9.39, "O": 45.86}, "how_its_cells_were_made": "The learned potential PET-MAD-S 1.6 cooled 6 melts of about 98 atoms (starting temperature 3400 to 4000 K) at 76 to 87 K/ps, with its pressure corrected to DFT's, to 45% of their starting temperature, and then to 300 K in a few ps. VASP, in r²SCAN+rVV10 without spin, then relaxed each glass's atoms and volume at 0 K. Springs kept the hot anions from pairing. So fast a quench leaves more disorder than a real glass has, and the composition may really crystallise or unmix.", "cell": "Number 5 of 6. One cell's values scatter about the glass's.", "atoms_in_the_cell": {"Al": 31, "Mg": 14, "N": 9, "O": 47}, "structure": {"method": "A learned potential's quench, last relaxed in r²SCAN+rVV10 by our DFT code.", "cubic_cell_side_angstrom": 10.497, "positions_angstrom": {"Al": [[9.74, 8.91, 4.46], [7.61, 6.59, 0.32], [5.0, 4.84, 0.77], [4.94, 7.52, 9.67], [6.99, 0.15, 2.65], [3.39, 2.4, 7.04], [1.43, 0.1, 3.82], [0.83, 3.11, 9.03], [2.84, 1.07, 9.88], [5.7, 0.15, 10.27], [6.71, 8.16, 4.26], [4.24, 3.82, 8.95], [5.51, 1.73, 4.96], [1.65, 2.52, 1.72], [1.92, 7.23, 5.78], [9.24, 6.45, 5.6], [4.68, 7.76, 6.53], [1.16, 4.49, 6.25], [8.43, 9.89, 0.05], [9.67, 0.87, 2.26], [4.67, 3.3, 2.88], [8.55, 0.83, 5.08], [7.98, 6.09, 3.25], [7.43, 4.03, 9.1], [7.45, 2.54, 1.2], [2.19, 8.62, 8.43], [3.11, 10.24, 5.65], [0.22, 0.55, 9.73], [7.24, 6.54, 7.69], [5.43, 7.95, 1.68], [2.06, 7.94, 2.73]], "Mg": [[0.27, 1.51, 6.56], [1.92, 5.09, 3.08], [10.47, 6.18, 8.12], [9.78, 4.39, 0.79], [9.71, 8.89, 7.52], [8.38, 3.87, 6.1], [10.11, 3.42, 3.74], [4.07, 0.46, 2.41], [4.27, 6.44, 3.62], [5.31, 4.78, 5.93], [8.11, 1.34, 8.38], [2.04, 6.13, 10.31], [5.88, 10.47, 6.89], [10.28, 8.42, 1.39]], "N": [[7.15, 0.66, 0.85], [0.65, 9.07, 3.22], [8.44, 7.59, 4.28], [1.4, 2.03, 10.46], [5.77, 6.5, 0.52], [4.25, 1.07, 6.14], [3.01, 8.63, 6.66], [10.02, 10.4, 0.78], [8.6, 10.48, 3.49]], "O": [[8.7, 7.29, 7.19], [9.45, 2.32, 5.34], [5.66, 7.36, 8.03], [1.86, 10.31, 9.04], [8.83, 4.98, 4.33], [0.18, 7.65, 5.62], [4.11, 0.55, 0.44], [4.19, 3.96, 7.22], [0.76, 4.01, 1.99], [1.5, 0.48, 5.55], [7.7, 3.07, 7.72], [6.97, 1.13, 5.74], [5.97, 3.48, 1.66], [5.68, 1.21, 3.27], [1.85, 5.93, 6.95], [3.22, 7.59, 9.44], [5.78, 4.05, 9.66], [10.2, 1.81, 8.47], [8.37, 8.17, 0.47], [9.04, 10.14, 8.9], [7.87, 5.79, 9.21], [6.32, 0.39, 8.67], [8.85, 2.5, 2.31], [3.27, 2.31, 2.42], [1.62, 3.02, 7.27], [4.47, 6.42, 5.52], [1.32, 4.06, 4.62], [8.34, 3.3, 10.38], [8.48, 5.71, 1.59], [9.47, 10.09, 5.97], [0.46, 4.78, 9.54], [3.66, 2.14, 8.79], [6.18, 9.12, 2.82], [0.76, 1.46, 2.9], [7.06, 5.38, 6.44], [5.52, 8.92, 0.08], [3.13, 10.1, 3.85], [3.79, 7.91, 2.27], [3.96, 4.89, 2.43], [1.25, 7.02, 1.41], [5.23, 3.41, 4.55], [5.88, 8.81, 5.71], [6.23, 6.66, 3.28], [9.96, 5.0, 6.62], [3.47, 4.75, 10.23], [0.6, 7.95, 8.59], [2.29, 6.78, 4.07]]}}, "density": {"method": "The volume that VASP's r²SCAN+rVV10 gave after the learned potential's quench.", "known_error": "It was 4% from the measured density (root mean square) in 45 oxide glasses and dense films.", "g_per_cm3": 2.95}, "thermal_conductivity": {"method": "Calculated by the harmonic theory of Allen and Feldman, in r²SCAN+rVV10 without spin, by our plane-wave PAW DFT code. That relaxed the cell's atoms again at its volume, to 0.003 eV/Å, and found its force constants by perturbation theory, at 500 eV and Γ. They were interpolated to 4×4×4 wavevectors, with the long-ranged forces of the Born charges. A mode's diffusivity sums its couplings to the others by the heat flux, and we gave that sum's delta function a Gaussian's standard deviation of 1.4 meV, which is four spacings of the lower half of the modes. The modes have Bose–Einstein statistics, and the structure is frozen at every temperature. Anharmonicity, the long free paths of sound waves, any electrons' heat and a film's interfaces are left out.", "known_error": "It usually reads low, and it failed its check on films. For about 55 bulk oxide glasses at room temperature, it gave a median 0.8 of the measured value, and 0.65 to 1.1 for eight in ten. About a quarter of those were measured as diffusivities, which we multiplied by our own heat capacities. For 19 oxide and nitride films the median was 0.8 too, but that range was 0.5 to 1.6, and it predicted the changes between one laboratory's films no better than assuming none. In–Zn and In–Ga–Zn oxides read 0.45 to 0.75, and no oxide of Hf or Zr could be checked. Other temperatures are nearly unchecked, and the cold values can be much lower still, as Si₃N₄'s was at 100 K.", "cautions": ["Some of these results are doubtful; see the notes after them."], "at_300_k_w_per_m_k": 1.49, "along_x_y_and_z_at_300_k_w_per_m_k": [1.5, 1.44, 1.54], "by_temperature_w_per_m_k": {"100 K": 0.605, "150 K": 0.944, "200 K": 1.19, "250 K": 1.37, "300 K": 1.49, "400 K": 1.65, "500 K": 1.74, "600 K": 1.8}, "notes_on_the_results": {"cautions": ["In this cell, halving or doubling the Gaussian changes the value at 100 K by 10%."]}}, "dielectric_response": {"method": "Perturbation theory in r²SCAN+rVV10 by our DFT code, on a shifted 2×2×2 mesh, with the ions' part from the harmonic modes at Γ. One soft mode can dominate that part in a cell.", "known_error": "These weren't themselves checked against measurements. In 356 oxide cells both constants were a median 2% above those of a method in VASP, whose static constant erred by about 25% against measured oxides. That one was 1.6 to 1.8 times too high for five of nine films with much La or Zr, and only 0.4 to 0.6 of the four highest measured constants, those of Nb₂O₅, SrTa₂O₆, LaLuO₃ and a bismuth borate.", "electronic_dielectric_constant": 2.97, "static_dielectric_constant": 10.2, "mean_born_charges_e": {"Al": 2.55, "Mg": 2.02, "N": -2.16, "O": -1.87}}, "run_times": ["r²SCAN+rVV10 relaxation, perturbation theory with a field and Allen–Feldman sums in our DFT code (101 atoms): 365 s on 16 vCPUs (AMD EPYC)."]}